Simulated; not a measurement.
{"formula": "Sc2Mn3Ru", "space_group": "C2/m", "property": "surface energy and work function", "of": {"face": "(1 1 0)", "termination": "half a plane of Mn, with Sc at 0.54 Å beneath it as cut"}, "method": {"name": "r²SCAN on a slab", "program": "dft", "known_error": "In our r²SCAN tests on four faces of Fe and Ni, work functions were 0.25 to 1.0 eV too low, and Fe's mean surface energy matched measurement; other magnets' are untested."}, "notes": ["The slab was started in the crystal's magnetic order, and no other was tried at the face.", "The surface stress is rough: in our test on one face of a metal, it went from 0.8 to 1.9 N/m with the mesh and the thickness.", "The moments are sizes, for each element's outermost atoms, however deep those lie. Each is within a sphere whose radius is about 0.4 of its atom's shortest bond, so a change in that bond at the face changes the value by that alone.", "The cut leaves half of one plane on each side, and a face that ends in a whole plane can have very different values.", "The cut breaks 30.3 Sc–Mn (2.99 to 3.11 Å), 13.0 Sc–Sc (3.09 to 3.27 Å), 8.7 Mn–Mn (2.52 to 2.64 Å), 8.7 Sc–Ru (3.06 Å) and 4.3 Mn–Ru (2.62 Å) bonds per nm², for the two new faces together.", "The slab is bare and stoichiometric. A learned potential (PET-OMat) chose its cut and starting positions, from which r²SCAN relaxed it. A reconstruction may have been missed, and no other thickness was tried.", "The remaining notes are on the crystal's structure and ground state.", "r²SCAN can give a metal moments that are too large, or that the real one lacks, and can choose the wrong order.", "r²SCAN's large moments on Mn made several metals' volumes over 5% too large in our tests."], "values": {"surface_energy_J_per_m2": 1.87, "work_function_eV": 3.16, "tensile_surface_stress_averaged_over_directions_N_per_m": 0.9, "outer_atoms_move_out_from_slab_middle_A": {"Mn": 0.03}, "moment_within_spheres_of_topmost_atoms_μB": {"Mn": 4.06}, "their_moment_within_spheres_in_the_crystal_μB": {"Mn": 3.24}}, "structure": {"cell": {"a": 8.57, "b": 5.281, "c": 5.224, "beta": 124.06}, "sites": [["Sc", "4i", 0.3722, 0, 0.6222], ["Mn", "2a", 0, 0, 0], ["Mn", "4e", 0.25, 0.25, 0], ["Ru", "2c", 0, 0, 0.5]], "relaxed_in": "r²SCAN", "starting_structure": "a calculated one from the Alexandria database", "slab": {"atoms": 36, "thickness_A": 12.7, "surface_cell": {"a": 5.03, "b": 9.18, "gamma": 89.7}}}, "ground_state": {"method": "r²SCAN", "program": "dft", "energy_above_hull_meV_per_atom": 3, "magnetic_order": "ferrimagnetic"}, "notes_on_the_results": {"notes": ["Another cut of this face gives 1.89 J/m², as the mean of its two sides."]}, "run_times": {"this_property": ["The learned potential PET-OMat, first guess at the structure, which DFT may not use (6 atoms): 10 s on 4 vCPUs (AMD EPYC).", "The learned potential PET-OMat, screening and relaxations of candidate slabs, 4 runs (at most 96 atoms): from 38 s (1 face) to 2.7 min (12 faces) on 16 vCPUs (AMD EPYC), summing to 4.8 min.", "r²SCAN relaxation in a fixed cell, 6 runs (spin-polarised, cell with vacuum): from 78 s (18 atoms, 64 k-points, 5 steps) to 4.4 min (36 atoms, 32 k-points, 6 steps) on 16 vCPUs (Intel Xeon), summing to 16 min.", "r²SCAN single point, 12 runs (spin-polarised): from 20 s (6 atoms, 1,815 k-points) to 5.0 min (36 atoms, 66 k-points, cell with vacuum) on 16 vCPUs, summing to 24 min.", "Together these used 12 vCPU-hours.", "These runs were for 6 cuts of its faces together."]}}